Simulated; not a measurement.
{"formula": "YbMg2", "space_group": "P6_3/mmc", "property": "electron–phonon coupling and superconductivity", "method": {"name": "Harmonic phonons and their coupling to the electrons by linear response in r²SCAN, without spin–orbit coupling, and then the isotropic Eliashberg equations, with an assumed μ* of 0.13, the conventional value (arXiv:cond-mat/9604124), which we take at the phonons' root mean square energy", "program": "dft", "known_error": "In our tests on 39 superconductors it gave 0.3 to 5.5 times the measured transition temperature, and typically 1.3 times, on 20 its λ was typically 1.5 times the value inferred from experiment, and a few metals that hardly superconduct, or don't, got transitions of up to 12 K, but no crystal in those tests has f electrons among its bands."}, "notes": ["The mesh of phonons stands for a supercell 12 Å wide. The electrons' smearing of 0.4 eV, with which the phonons were calculated, can hide a weak charge-density wave. For the sums over the Fermi surface, the phonons and their coupling were interpolated onto a much denser mesh.", "r²SCAN treats the f electrons of Yb as ordinary band electrons, which is wrong where they are nearly localised. Their repulsion, which is left out, makes them heavier, and can break pairs or bind them without phonons, so the real heat capacity and transition may be quite different. Spin–orbit coupling is left out, which may matter with Yb.", "A transition temperature of zero means that none was found down to 0.1 K.", "The remaining notes are on the crystal's structure and ground state.", "r²SCAN binds trivalent Yb too weakly, by about 0.6 eV for each Yb atom beyond its usual error, and divalent YbCl₂ by 0.4, in our tests against measurement. It also puts Yb's filled 4f levels too high, which narrows the gap of a compound of divalent Yb or closes it."], "caution": "Some of these results are doubtful; see the notes after them.", "structure": {"cell": {"a": 6.123, "c": 9.913}, "sites": [["Yb", "4f", "1/3", "2/3", 0.0617], ["Mg", "2a", 0, 0, 0], ["Mg", "6h", 0.8308, 0.6616, 0.25]], "relaxed_in": "r²SCAN", "starting_structure": "a measured one from the Crystallography Open Database"}, "values": {"electron_phonon_coupling_lambda": 0.15, "lambda_by_the_element_that_moves": {"Yb": 0.06, "Mg": 0.09}, "three_lowest_branches_share_of_lambda_percent": 16, "most_strongly_coupled_share_of_the_zone_that_gives_half_of_lambda_percent": 48, "superconducting_temperature_K": 0.0, "superconducting_temperature_at_other_mu_star_K": {"0.10": 0, "0.16": 0}, "superconducting_temperature_anisotropic_K": 0.0, "sommerfeld_coefficient_with_phonon_enhancement_mJ_per_K2_per_mol_of_formula_units": 6.0, "states_of_both_spins_at_fermi_level_per_eV_per_atom": 0.74, "plasma_energy_eV": 3.7, "root_mean_square_fermi_speed_1e6_m_per_s": 0.43, "coupling_weighted_logarithmic_mean_phonon_energy_meV": 13, "coupling_weighted_root_mean_square_phonon_energy_meV": 18, "lambda_times_mean_square_phonon_energy_meV2": 50, "phonon_energy_below_which_half_of_lambda_lies_meV": 16, "highest_phonon_energy_meV": 38}, "ground_state": {"method": "r²SCAN", "program": "dft", "energy_above_hull_meV_per_atom": 0, "magnetic_order": "none"}, "notes_on_the_results": {"notes": ["The density of states is averaged over much less than 0.1 eV, and a mean over that range differs from it.", "With an eighth of the points on the mesh for the Fermi surface, λ comes out 10% higher. The density of states on the mesh for the Fermi surface is 4% below the converged one, so λ is probably about as much too low. The figure that is given for the states at the Fermi level is the converged one, and not the mesh's. The phonons' own mesh wasn't refined.", "The remaining notes are on the crystal's structure and ground state.", "Its volume ends 5% smaller than in the measured structure from which it began, which is beyond the usual error.", "Spin–orbit coupling takes the ground state's density of states at the Fermi level from 0.93 to 1.98 per eV per atom. So large a change may come from a sharp peak, and is then unreliable."]}, "run_times": {"this_property": ["r²SCAN single point, 2 runs (12 atoms): 12 s (48 k-points) and 26 s (320 k-points) on 4 vCPUs (Intel Xeon).", "r²SCAN relaxation, 2 runs (12 atoms, 4 steps): 8 s (144 k-points) and 10 s (320 k-points) on 16 vCPUs (AMD EPYC).", "r²SCAN DFPT electron–phonon coupling with its ground state, Boltzmann resistivity and Eliashberg equations (12 atoms, 6×6×6 k-mesh, 2×2×2 q-mesh, 14×14×14 fine k- and q-mesh): 1.9 h on 60 vCPUs (Intel Xeon).", "Together these used 114 vCPU-hours."]}}